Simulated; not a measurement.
{"formula": "Na", "space_group": "Im-3m", "property": "the elastic constants, and the bulk, shear and Young's moduli", "method": {"name": "small strains, starting from the crystal as relaxed in vdW-DF-cx", "program": "VASP 6.6.1", "run_in": "vdW-DF-cx", "as_run": ["VASP strained the relaxed crystal, in vdW-DF-cx."], "in_general": "The cell is strained slightly along each independent direction, its atoms are relaxed, and the elastic constants are read from the stresses, in the ground state's own method and magnetic order. The moduli are Hill's means for a dense polycrystal at 0 K. They say how a perfect crystal gives at first, and nothing of when it yields or breaks. Our DFT code, VASP or ABINIT gives the forces and stresses, and our own scripts fit the constants to them. Outside our DFT code they also relax the atoms, and they correct VASP's stress for its cutoff."}, "notes": ["VASP strained the relaxed crystal, in vdW-DF-cx."], "caution": "Some of these results are doubtful; see the notes after them.", "structure": {"cell": {"a": 4.259}, "sites": [["Na", "2a", 0, 0, 0]], "relaxed_in": "vdW-DF-cx", "starting_structure": "a measured one from the Crystallography Open Database"}, "values": {"bulk_modulus_in_GPa": 7.0, "shear_modulus_in_GPa": 2.6, "Young's_modulus_in_GPa": 7.0}, "notes_on_the_results": {"notes": ["Elastic constants in GPa (atoms relaxed under strains of about 2%): C₁₁ = 7.9, C₁₂ = 6.5, C₄₄ = 5.9.", "A polycrystal, by Hill's mean: bulk modulus 7.0 GPa, shear modulus 2.6 GPa, Young's modulus 7.0 GPa, Poisson's ratio 0.33. The crystal is so anisotropic that the mean is only a rough guide, since Reuss's and Voigt's bounds put the shear modulus between 1.5 and 3.8 GPa."]}, "run_times": {"this_calculation": ["The learned potential PET-OMat, finite-difference Hessian to precondition DFT's relaxation, 2 runs (1 atom): 1 s each on 4 vCPUs (Intel Xeon).", "VASP, vdW-DF-cx relaxation in a fixed cell for the elastic constants, 2 runs (1 atom, 22×22×22 k-mesh, 1 step): 65 to 72 s each on 4 vCPUs (AMD EPYC).", "Together these used 9.3 vCPU-minutes."]}}